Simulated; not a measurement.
{"series": "N going under tetragonal WSi₂(112)", "what_changes": "the coverage", "about": "These values are gathered from the members' own records, and the series may have further members that aren't given here. A pair of members is compared in the methods that have both. The methods disagree on it if two put it in opposite orders, each by more than any stated margin, and it's otherwise too close to tell if one is within that margin. Signs are counted likewise. A percentage is null where the mean size is within the margin. Agreement between methods doesn't show that they're right.", "quantities": [{"quantity": "the shallow state's energy over that on the face, in eV", "methods_and_checks": ["Plane-wave PAW DFT in VASP 6.6.1, with its usual datasets at 450 eV. rev-vdW-DF2 made the structures, from the proposals of the learned potential PET-MAD. RPBE, BEEF-vdW and r²SCAN+rVV10 are single points on those, with all lengths scaled to each one's own lattice. The face is an ideal one, in a small cell with no other defect, and energies are electronic unless they say otherwise. The shallow zone is the first 2 to 3 Å under the face, and the deep one the next as many. The values are for one atom going under, while any others stay on the face. Our check against measurements, mostly quoted ones, had only lone atoms in pure metals, with no halogen and only two on a lattice site. It added the interstitials' zero-point energies. For the deepest H's energy against the enthalpy of solution in the bulk, in 14 cases (H), rev-vdW-DF2 was off by a mean 0.11 eV (24% of their mean size), and by 21% in the changes between them, which met our mark. The first figure is 42% in RPBE, 52% in BEEF-vdW and 23% in r²SCAN+rVV10. For the face's state against the deepest, beside the enthalpy of segregation, in 15 cases (C, S, Si and H), rev-vdW-DF2 was off by a mean 0.29 eV (23% of their mean size), and by 56% in the changes between them, which missed our mark. The first figure is 25% in RPBE, 25% in BEEF-vdW and 30% in r²SCAN+rVV10. Those on a lattice site were off by 0.70 eV (50%) and 0.75 eV (79%), against measurements that we had marked beforehand as weak. For the barriers against measured ones, most of which are of diffusion in the bulk and were set beside the inner hop's, in 15 cases (C, H, N and O), rev-vdW-DF2 was off by a mean 0.24 eV (18% of their mean size), and by 34% in the changes between them, which missed our mark. The first figure is 17% in RPBE, 19% in BEEF-vdW and 19% in r²SCAN+rVV10."], "members": [{"member": "1.2 on each nm²", "rev-vdW-DF2": 1.88, "RPBE": 2.15, "BEEF-vdW": 2.11, "r²SCAN+rVV10": 2.24}, {"member": "4.8 on each nm²", "rev-vdW-DF2": 1.67, "RPBE": 1.81, "BEEF-vdW": 1.79, "r²SCAN+rVV10": 1.79}, {"member": "9.7 on each nm²", "note": "The layer has rebuilt the face, with one of the film's atoms 1.8 Å off its clean site. The film's sites are counted from that form, and other such forms may be lower. The state on the face isn't the lowest that was found. A structure with one of the layer's guests under the face lies 0.05 eV lower, in rev-vdW-DF2 on the structures' mesh, and such structures weren't sought for themselves. ", "rev-vdW-DF2": 0.22, "RPBE": 0.42, "BEEF-vdW": 0.41, "r²SCAN+rVV10": 0.35}], "agreement": {"margin": 0.05, "all methods": {"on_each_member's_sign": {"agree": 3, "disagree": 0}, "on_each_pair's_order": {"agree": 3, "disagree": 0}}, "RPBE against rev-vdW-DF2": {"on_each_member's_sign": {"agree": 3, "disagree": 0}, "on_each_pair's_order": {"agree": 3, "disagree": 0}, "mean_difference": 0.203, "mean_absolute_difference_as_percent_of_the_mean_size": 16.2, "mean_absolute_difference_in_changes_between_members_as_percent_of_their_mean_size": 7.8}, "BEEF-vdW against rev-vdW-DF2": {"on_each_member's_sign": {"agree": 3, "disagree": 0}, "on_each_pair's_order": {"agree": 3, "disagree": 0}, "mean_difference": 0.18, "mean_absolute_difference_as_percent_of_the_mean_size": 14.3, "mean_absolute_difference_in_changes_between_members_as_percent_of_their_mean_size": 6.6}, "r²SCAN+rVV10 against rev-vdW-DF2": {"on_each_member's_sign": {"agree": 3, "disagree": 0}, "on_each_pair's_order": {"agree": 3, "disagree": 0}, "mean_difference": 0.203, "mean_absolute_difference_as_percent_of_the_mean_size": 16.2, "mean_absolute_difference_in_changes_between_members_as_percent_of_their_mean_size": 14.5}}}, {"quantity": "the deep state's energy over that on the face, in eV", "methods_and_checks": ["Plane-wave PAW DFT in VASP 6.6.1, with its usual datasets at 450 eV. rev-vdW-DF2 made the structures, from the proposals of the learned potential PET-MAD. RPBE, BEEF-vdW and r²SCAN+rVV10 are single points on those, with all lengths scaled to each one's own lattice. The face is an ideal one, in a small cell with no other defect, and energies are electronic unless they say otherwise. The shallow zone is the first 2 to 3 Å under the face, and the deep one the next as many. The values are for one atom going under, while any others stay on the face. Our check against measurements, mostly quoted ones, had only lone atoms in pure metals, with no halogen and only two on a lattice site. It added the interstitials' zero-point energies. For the deepest H's energy against the enthalpy of solution in the bulk, in 14 cases (H), rev-vdW-DF2 was off by a mean 0.11 eV (24% of their mean size), and by 21% in the changes between them, which met our mark. The first figure is 42% in RPBE, 52% in BEEF-vdW and 23% in r²SCAN+rVV10. For the face's state against the deepest, beside the enthalpy of segregation, in 15 cases (C, S, Si and H), rev-vdW-DF2 was off by a mean 0.29 eV (23% of their mean size), and by 56% in the changes between them, which missed our mark. The first figure is 25% in RPBE, 25% in BEEF-vdW and 30% in r²SCAN+rVV10. Those on a lattice site were off by 0.70 eV (50%) and 0.75 eV (79%), against measurements that we had marked beforehand as weak. For the barriers against measured ones, most of which are of diffusion in the bulk and were set beside the inner hop's, in 15 cases (C, H, N and O), rev-vdW-DF2 was off by a mean 0.24 eV (18% of their mean size), and by 34% in the changes between them, which missed our mark. The first figure is 17% in RPBE, 19% in BEEF-vdW and 19% in r²SCAN+rVV10."], "members": [{"member": "1.2 on each nm²", "rev-vdW-DF2": 2.7, "RPBE": 2.91, "BEEF-vdW": 2.98, "r²SCAN+rVV10": 3.1}, {"member": "4.8 on each nm²", "rev-vdW-DF2": 2.67, "RPBE": 2.84, "BEEF-vdW": 2.93, "r²SCAN+rVV10": 3.08}, {"member": "9.7 on each nm²", "note": "The layer has rebuilt the face, with one of the film's atoms 1.8 Å off its clean site. The film's sites are counted from that form, and other such forms may be lower. The state on the face isn't the lowest that was found. A structure with one of the layer's guests under the face lies 0.05 eV lower, in rev-vdW-DF2 on the structures' mesh, and such structures weren't sought for themselves. ", "rev-vdW-DF2": 2.45, "RPBE": 2.67, "BEEF-vdW": 2.73, "r²SCAN+rVV10": 2.84}], "agreement": {"margin": 0.05, "all methods": {"on_each_member's_sign": {"agree": 3, "disagree": 0}, "on_each_pair's_order": {"agree": 2, "disagree": 0, "too_close_to_tell": 1}}, "RPBE against rev-vdW-DF2": {"on_each_member's_sign": {"agree": 3, "disagree": 0}, "on_each_pair's_order": {"agree": 2, "disagree": 0, "too_close_to_tell": 1}, "mean_difference": 0.2, "mean_absolute_difference_as_percent_of_the_mean_size": 7.7, "mean_absolute_difference_in_changes_between_members_as_percent_of_their_mean_size": 20.0}, "BEEF-vdW against rev-vdW-DF2": {"on_each_member's_sign": {"agree": 3, "disagree": 0}, "on_each_pair's_order": {"agree": 2, "disagree": 0, "too_close_to_tell": 1}, "mean_difference": 0.273, "mean_absolute_difference_as_percent_of_the_mean_size": 10.5, "mean_absolute_difference_in_changes_between_members_as_percent_of_their_mean_size": 8.0}, "r²SCAN+rVV10 against rev-vdW-DF2": {"on_each_member's_sign": {"agree": 3, "disagree": 0}, "on_each_pair's_order": {"agree": 2, "disagree": 0, "too_close_to_tell": 1}, "mean_difference": 0.4, "mean_absolute_difference_as_percent_of_the_mean_size": 15.3, "mean_absolute_difference_in_changes_between_members_as_percent_of_their_mean_size": 8.0}}}, {"quantity": "the barrier from the face to the shallow state, in eV", "methods_and_checks": ["Plane-wave PAW DFT in VASP 6.6.1, with its usual datasets at 450 eV. rev-vdW-DF2 made the structures, from the proposals of the learned potential PET-MAD. RPBE, BEEF-vdW and r²SCAN+rVV10 are single points on those, with all lengths scaled to each one's own lattice. The face is an ideal one, in a small cell with no other defect, and energies are electronic unless they say otherwise. The shallow zone is the first 2 to 3 Å under the face, and the deep one the next as many. The values are for one atom going under, while any others stay on the face. Our check against measurements, mostly quoted ones, had only lone atoms in pure metals, with no halogen and only two on a lattice site. It added the interstitials' zero-point energies. For the deepest H's energy against the enthalpy of solution in the bulk, in 14 cases (H), rev-vdW-DF2 was off by a mean 0.11 eV (24% of their mean size), and by 21% in the changes between them, which met our mark. The first figure is 42% in RPBE, 52% in BEEF-vdW and 23% in r²SCAN+rVV10. For the face's state against the deepest, beside the enthalpy of segregation, in 15 cases (C, S, Si and H), rev-vdW-DF2 was off by a mean 0.29 eV (23% of their mean size), and by 56% in the changes between them, which missed our mark. The first figure is 25% in RPBE, 25% in BEEF-vdW and 30% in r²SCAN+rVV10. Those on a lattice site were off by 0.70 eV (50%) and 0.75 eV (79%), against measurements that we had marked beforehand as weak. For the barriers against measured ones, most of which are of diffusion in the bulk and were set beside the inner hop's, in 15 cases (C, H, N and O), rev-vdW-DF2 was off by a mean 0.24 eV (18% of their mean size), and by 34% in the changes between them, which missed our mark. The first figure is 17% in RPBE, 19% in BEEF-vdW and 19% in r²SCAN+rVV10."], "members": [{"member": "4.8 on each nm²", "rev-vdW-DF2": 1.85, "RPBE": 1.91, "BEEF-vdW": 1.94, "r²SCAN+rVV10": 2.05}, {"member": "9.7 on each nm²", "note": "The layer has rebuilt the face, with one of the film's atoms 1.8 Å off its clean site. The film's sites are counted from that form, and other such forms may be lower. The state on the face isn't the lowest that was found. A structure with one of the layer's guests under the face lies 0.05 eV lower, in rev-vdW-DF2 on the structures' mesh, and such structures weren't sought for themselves. ", "rev-vdW-DF2": 1.38, "RPBE": 1.4, "BEEF-vdW": 1.37, "r²SCAN+rVV10": 1.46}], "agreement": {"margin": 0.05, "all methods": {"on_each_member's_sign": {"agree": 2, "disagree": 0}, "on_each_pair's_order": {"agree": 1, "disagree": 0}}, "RPBE against rev-vdW-DF2": {"on_each_member's_sign": {"agree": 2, "disagree": 0}, "on_each_pair's_order": {"agree": 1, "disagree": 0}, "mean_difference": 0.04, "mean_absolute_difference_as_percent_of_the_mean_size": 2.5, "mean_absolute_difference_in_changes_between_members_as_percent_of_their_mean_size": 8.5}, "BEEF-vdW against rev-vdW-DF2": {"on_each_member's_sign": {"agree": 2, "disagree": 0}, "on_each_pair's_order": {"agree": 1, "disagree": 0}, "mean_difference": 0.04, "mean_absolute_difference_as_percent_of_the_mean_size": 3.1, "mean_absolute_difference_in_changes_between_members_as_percent_of_their_mean_size": 21.3}, "r²SCAN+rVV10 against rev-vdW-DF2": {"on_each_member's_sign": {"agree": 2, "disagree": 0}, "on_each_pair's_order": {"agree": 1, "disagree": 0}, "mean_difference": 0.14, "mean_absolute_difference_as_percent_of_the_mean_size": 8.7, "mean_absolute_difference_in_changes_between_members_as_percent_of_their_mean_size": 25.5}}}]}